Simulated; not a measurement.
{"formula": "CdScO(AsO4)", "space_group": "C2/c", "property": "Bader charges", "method": {"name": "r²SCAN, with Bader's analysis of the density", "program": "our DFT code", "known_error": "In our tests on over 100 crystals, our DFT code's and VASP's mean charges of an element differed by 0.01 e in the median, and by about 0.3 e at most, in perchlorates, where our DFT code's match a calculation with all the electrons."}, "notes": ["A Bader charge is not an oxidation state: in a salt it's usually smaller, and in an alloy it also counts how the atoms share the space.", "Our own script averages the atoms' charges, and gives any maximum of the density on a bond between two like atoms of a non-metal or metalloid to those atoms.", "The remaining notes are on the crystal's structure and ground state.", "The gap in r²SCAN is typically 20 to 30% too narrow, by our tests."], "structure": {"cell": {"a": 7.002, "b": 8.842, "c": 7.398, "beta": 113.65}, "sites": [["Cd", "4e", 0, 0.3226, 0.25], ["Sc", "4a", 0, 0, 0], ["As", "4e", 0, 0.6676, 0.25], ["O", "4e", 0, 0.086, 0.25], ["O", "8f", 0.1015, 0.2232, 0.6234], ["O", "8f", 0.1726, 0.4542, 0.9097]], "relaxed_in": "r²SCAN", "starting_structure": "a calculated one from the Alexandria database"}, "values": {"mean_charges_e": {"Cd": 1.38, "Sc": 2.15, "As": 2.83, "O": -1.27}, "mean_basin_volumes_Å3": {"Cd": 15.8, "Sc": 8.4, "As": 7.7, "O": 14.6}}, "ground_state": {"method": "r²SCAN", "program": "our DFT code", "energy_above_hull_meV_per_atom": 28, "magnetic_order": "none"}, "run_times": {"this_property": ["Our DFT code, r²SCAN single point with Bader charges (16 atoms, 180 k-points): 10 s on 16 vCPUs (Intel Xeon)."]}}